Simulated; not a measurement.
{"formula": "BiSbTe3", "space_group": "P2/m", "property": "point defect", "of": {"defect": "Zr on Bi's site"}, "method": {"name": "r²SCAN+rVV10 supercell at one k-point, searched from several starting structures in PBEsol, corrected for its size, and set against HSE06's band edges, with the energies of the states that are stable or nearly so from a larger supercell of 100 atoms", "program": "VASP 6.6.1, with our DFT code for the band edges and the permittivity, and pydefect 0.10.1 for the correction", "known_error": "Twenty donors' levels were 0.15 eV from measured ones on average, but the seven deeper than 0.1 eV were 0.4 off and the worst 1.4; formation energies were 0.5 eV off for Schottky and Frenkel pairs, nearly all in halides, and a like calculation of neutral oxygen vacancies was 0.8 eV off; those tests had no larger supercell. This method failed a later check on impurities in Ge, which was that check's only host with a gap under 1 eV. It missed 7 of 21 measured levels, and we allowed at most a fifth. With each missed one put at a band edge, it was off by 24% of the gap on average, and a guess of mid-gap by 23%. That leaves out 9 more, which it hadn't settled or hadn't been run for."}, "notes": ["Only the nearest neighbours are listed, so longer bonds may be left out.", "The remaining notes are on the crystal's structure and ground state.", "The ground state's two gaps alone don't show whether spin–orbit coupling has inverted the bands.", "Without spin–orbit coupling, the gap in r²SCAN+rVV10 of a compound of Pb, Bi or Po can be far wider than the real one, as it is in PbTe and Bi₂Te₃.", "With spin–orbit coupling a gap in r²SCAN+rVV10 is usually too narrow, unless the bands are inverted, so it needn't be nearer the real one than the gap without."], "caution": "Some of these results are doubtful; see the notes after them.", "values": {"host_band_gap_eV": 0.63, "stable_charges": [1, 0], "further_charges_may_be_stable": true, "transition_levels": [{"charges": "+1/0", "above_valence_band_eV": 0.63, "below_conduction_band_eV": 0.0, "kind": "shallow donor"}], "formation_energy_with_fermi_level_at_valence_band_top_eV": {"+1": 0.22, "0": 0.86}, "formation_energy_with_fermi_level_in_mid_gap_eV": 0.54, "growth_for_these_energies": {"favours_the_defect": "most", "chemical_potentials_from_elements_at_0_K_eV": {"Zr": -2.73, "Bi": -0.34}, "in_equilibrium_with": ["elemental Sb", "solid Bi₂Te₃ from the Materials Project", "solid BiSb₃Te₆ from the Materials Project", "solid ZrTe₂ from the Materials Project"]}}, "structure": {"cell": {"a": 7.521, "b": 4.338, "c": 10.715, "beta": 103.49}, "sites": [["Bi", "2m", 0.3964, 0, 0.1946], ["Sb", "2n", 0.1015, 0.5, 0.8087], ["Te", "1a", 0, 0, 0], ["Te", "1e", 0.5, 0.5, 0], ["Te", "2m", 0.207, 0, 0.6467], ["Te", "2n", 0.2762, 0.5, 0.3593]], "relaxed_in": "r²SCAN+rVV10", "starting_structure": "an ordered model of a disordered alloy, made by putting other elements into a structure from the Materials Project or the Crystallography Open Database and relaxing it with the learned potential PET-OMat"}, "ground_state": {"method": "r²SCAN+rVV10", "program": "our DFT code", "energy_above_hull_meV_per_atom": 0, "magnetic_order": "none"}, "notes_on_the_results": {"notes": ["Charges from +1 to −1 were calculated, in a supercell of 50 atoms whose images lie 11.5 Å apart. There, at one mean-value k-point, away from Γ, VASP relaxed 16 defect structures with PBEsol, and then, with r²SCAN+rVV10, the best at each charge that the defect held. A relaxation stops, often at its first step in the second functional, once it is predicted to gain under 4 meV more in the first or 8 meV in the second, and that gain is counted. One that runs out of steps may have up to 50 meV left. The size correction (after Kumagai and Oba) uses a static permittivity of 23 to 154 by axis, from our DFT code's perturbation theory with r²SCAN. That functional gives this crystal a direct gap of only 0.49 eV, so the permittivity is a rough one, from a coarse k-mesh that avoids the points of high symmetry.", "Aligned by the mean electrostatic potential, HSE06's valence-band top lies 0.14 eV below r²SCAN+rVV10's, and its conduction-band bottom 0.04 eV above r²SCAN+rVV10's, whose gap is 0.46 eV with the supercell's settings. These values leave out spin–orbit coupling, which narrows the ground state's gap by 0.37 eV. Unless it is said below, a deep level stays put while those edges move, so its depth changes by that edge's shift.", "With r²SCAN+rVV10, VASP also relaxed the states that are stable or nearly so in a larger supercell, of 100 atoms whose images lie 15.1 Å apart, and corrected them likewise. That changed their energies by +0.15 eV at +1. The results include those changes, while the structures and any other state's energy are the first cell's. Counting from the valence-band top, the first cell alone gave (+1/0) shallow, under 0.01 eV from the conduction-band bottom by a hydrogen-like model. A still larger cell might move the formation energy by up to as much again, either way.", "The level (+1/0) is shallow: no deeper state of its electron was found by a search that began in PBEsol, and a hydrogen-like model with a calculated band mass of 0.17 free-electron masses binds it by under 0.01 eV.", "At a charge of +1, it has 6 Te at 2.94 to 2.98 Å, where Bi had 6 Te at 3.06 to 3.23 Å.", "Where Zr has a partly filled d or f shell, its levels are less sure, since r²SCAN misplaces such a shell. At a charge of −1 the extra electrons spread widely from each of the search's usual starting structures that settled in PBEsol, whose conduction band lies too low. So four distorted starting structures were relaxed again at a k-point where that band lies 0.32 eV higher. None gave a settled structure with those electrons localised in the gap. A DX centre isn't ruled out.", "The functionals r²SCAN+rVV10, HSE06 and DD-RSH-CAM agree that this defect can turn positive (a donor level), and that it is stable at a charge of +1 and 0. A level counts here however deep it is, and needn't dope the crystal. Further charges may be stable in each. The one level that can be compared is (+1/0): r²SCAN+rVV10, HSE06 and DD-RSH-CAM make it shallow by the same hydrogen-like model, and differ by under 1% of the gap. These results aren't independent: each hybrid starts from r²SCAN+rVV10's structures and spins and tries no other charge, and r²SCAN+rVV10 takes HSE06's band edges."]}, "run_times": {"this_property": ["Our DFT code, r²SCAN single point, 2 runs (10 atoms): 9 s (30 k-points) and 19 s (120 k-points) on 4 vCPUs (AMD EPYC).", "Our DFT code, r²SCAN single point with band energies (10 atoms, 72 k-points, bands at 124 k-points): 15 s on 16 vCPUs (AMD EPYC).", "Our DFT code, r²SCAN single point with band energies, 3 runs (10 atoms): from 14 s (70 k-points, bands at 4 k-points) to 20 s (72 k-points, bands at 33 k-points) on 4 vCPUs (AMD EPYC), summing to 49 s.", "Our DFT code, HSE06 single point with band energies (10 atoms, 50 k-points, bands at 7 k-points): 4.8 min on 16 vCPUs (AMD EPYC).", "Our DFT code, r²SCAN DFPT permittivity and Born charges with their ground state (10 atoms, 30 k-points): 2.0 min on 16 vCPUs (AMD EPYC).", "Our DFT code, r²SCAN DFPT Γ-point phonons with their ground state (10 atoms, 30 k-points): 6.3 min on 16 vCPUs (AMD EPYC).", "pydefect, finite-size charge corrections, 16 runs: 2 to 5 s each on 4 vCPUs (AMD EPYC), summing to 53 s.", "Its runs, timed or not, include those on the perfect crystal, and any on an element, but not those behind its hull of competing phases."]}}